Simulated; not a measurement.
{"formula": "Na4AgF5", "space_group": "Immm", "property": "point defect", "of": {"defect": "Ca on Na's site", "site": ["Na", "4i", 0, 0, 0.2043]}, "method": {"name": "DD-RSH-CAM supercell at one k-point, with the atoms held where r²SCAN left them after a search in PBEsol, and corrected for its size", "program": "VASP 6.6.1, with our DFT code for the band gap and the permittivities, and pydefect 0.10.1 for the correction", "known_error": "Seventeen donors' levels were 0.19 eV from measured ones on average, but the six deeper than 0.1 eV were 0.4 off and the worst 1.7."}, "notes": ["Charges from +1 to −1 were calculated, in a supercell of 60 atoms whose images lie 9.8 Å apart. There, at one mean-value k-point, away from Γ, VASP relaxed twelve defect structures with PBEsol, and then, with r²SCAN, the best at each charge that the defect held. A relaxation stops, often at its first step in the second functional, once it is predicted to gain under 4 meV more in the first or 8 meV in the second, and that gain is counted. One that runs out of steps may have up to 50 meV left. The size correction (after Kumagai and Oba) uses a static permittivity of 5.4 to 6.7 by axis. Of two sites it is on the one that is lowest at a charge of +1, by 0.04 eV in PBEsol. Its other charges were started only there, and on another site its levels may differ.", "Only the nearest neighbours are listed, so longer bonds may be left out.", "In our tests on seven alkali halides, DD-RSH-CAM's gap was within 0.45 eV of the measured one in five, and 0.8 and 1.3 eV too wide in the two fluorides. So this gap may be too wide, and levels may lie nearer one edge or both than is given.", "The remaining notes are on the crystal's structure and ground state.", "r²SCAN puts Cu's and Ag's filled d levels too high, so such a compound's gap is typically 1 to 2 eV too narrow, and can close."], "caution": "Some of these results are doubtful; see the notes after them.", "structure": {"cell": {"a": 3.266, "b": 4.675, "c": 16.746}, "sites": [["Na", "4i", 0, 0, 0.2043], ["Na", "4i", 0, 0, 0.3977], ["Ag", "2a", 0, 0, 0], ["F", "2d", 0.5, 0, 0.5], ["F", "4j", 0.5, 0, 0.1116], ["F", "4j", 0.5, 0, 0.3012]], "relaxed_in": "r²SCAN", "starting_structure": "a calculated one, made by putting other elements into a structure from the Materials Project or the Crystallography Open Database and relaxing it with the learned potential PET-OMat"}, "values": {"host_band_gap_eV": 7.69, "stable_charges": [1, 0], "further_charges_may_be_stable": true, "transition_levels": [{"charges": "+1/0", "above_valence_band_eV": 6.52, "below_conduction_band_eV": 1.18}]}, "ground_state": {"method": "r²SCAN", "program": "our DFT code", "energy_above_hull_meV_per_atom": 15, "magnetic_order": "none"}, "notes_on_the_results": {"notes": ["VASP then ran DD-RSH-CAM on two of the defect's structures and on the perfect cell, with the atoms held. Those are the states that were stable in r²SCAN or might become so, and the hybrid hasn't tested any other charge. The valence-band top is the perfect cell's highest level, moved by r²SCAN's step from its k-point to the true top, and the gap of 7.7 eV is DD-RSH-CAM's by our DFT code. DD-RSH-CAM's share of exact exchange falls from 100% at short range to 46% at long range, which is the inverse of the crystal's electronic permittivity, and is half way between at 0.3 Å.", "As the Fermi level rises through the gap, the defect's charge goes from +1 to 0. (+1/0) lies 6.52 eV above the valence-band top and 1.18 eV below the conduction-band bottom. No negative state was found to be stable in the gap (but no starting structure put a second electron into the first one's distortion).", "Counting from the valence-band top, the study from r²SCAN's energies, in HSE06's gap of 3.7 eV, has (+1/0) at 2.66 eV. That puts (+1/0) 1.02 eV below HSE06's conduction-band bottom. That study's energy at a charge of 0 isn't plain r²SCAN's, whose self-interaction tends to spread a carrier. The trapped electron's energy is taken from its orbital, as calculated in the same structure without that carrier. Not all of that study's levels are settled.", "At a charge of +1, it has 6 F at 2.22 to 2.27 Å, where Na had 6 F at 2.25 to 2.34 Å. At a charge of 0, with one unpaired electron and 64% of the atoms' spin on two Ag, it has 6 F at 2.16 to 2.29 Å, where Na had 6 F at 2.25 to 2.34 Å.", "With self-interaction taken out, the study in r²SCAN traps an electron 1.02 eV from the conduction-band bottom, at a charge of 0. Methods can differ by half an eV or more on such a carrier, even on one structure.", "At a charge of −1 the extra electrons spread widely from each of the search's usual starting structures that settled in PBEsol, whose conduction band lies too low. So four distorted starting structures were relaxed again at a k-point where that band lies 0.51 eV higher. None gave a settled structure with those electrons localised in the gap. A DX centre isn't ruled out."]}, "run_times": {"this_property": ["Our DFT code, r²SCAN DFPT permittivity and Born charges with their ground state (10 atoms, 80 k-points, further k-points of its own for the field's response): 8 s on 16 vCPUs (AMD EPYC).", "Our DFT code, RPA@r²SCAN dielectric matrix at one q-point with its ground state (10 atoms, 9 k-points, 1,148 empty bands, 150 eV screening cutoff): 31 s on 16 vCPUs (Intel Xeon).", "Our DFT code, DD-RSH-CAM single point (10 atoms, 100 k-points): 47 s on 16 vCPUs (Intel Xeon).", "Our DFT code, DD-RSH-CAM's screened stand-in single point with band energies (10 atoms, 100 k-points, bands at 1 k-point): 50 s on 16 vCPUs (Intel Xeon).", "Our DFT code, r²SCAN single point (10 atoms, 80 k-points): 6 s on 4 vCPUs (Intel Xeon).", "Our DFT code, HSE06 single point with band energies (10 atoms, 100 k-points, bands at 1 k-point): 17 s on 16 vCPUs (AMD EPYC).", "Our DFT code, r²SCAN single point with band energies (10 atoms, 200 k-points, bands at 4 k-points): 12 s on 4 vCPUs (Intel Xeon).", "Our DFT code, r²SCAN DFPT Γ-point phonons, permittivity and Born charges with their ground state (10 atoms, 80 k-points, further k-points of its own for the field's response): 33 s on 16 vCPUs (Intel Xeon).", "pydefect, finite-size charge corrections, 15 runs: 1 to 3 s each on 4 vCPUs, summing to 33 s.", "Its runs, timed or not, include those on the perfect crystal, and the semilocal search for the defect's structures."]}}